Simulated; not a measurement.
{"formula": "ScPd", "space_group": "Pm-3m", "property": "relaxed structure and ground state", "method": {"name": "PBE", "program": "VASP 6.6.1", "in_general": "The crystal is relaxed with density functional theory in VASP, a plane-wave PAW code, using PBE, a GGA functional, with spin. DFT starts from a learned potential's guess (PET-MAD or PET-OMat) where that lies near the starting structure, and from the starting structure too where the guess goes far. A few collinear magnetic orders are tried wherever a moment survives, and the relaxation keeps the starting symmetry unless such an order lowers it. All this is at 0 K, for perfectly ordered crystals, without zero-point energy, spin–orbit coupling, a Hubbard U or long-range dispersion forces. VASP gives the energies, forces and stresses, and our own optimiser moves the atoms and the cell, with the stress corrected for the finite cutoff."}, "structure": {"cell": {"a": 3.314}, "sites": [["Sc", "1a", 0, 0, 0], ["Pd", "1b", 0.5, 0.5, 0.5]], "relaxed_in": "PBE", "starting_structure": "a measured one from the Crystallography Open Database", "before_relaxation": {"space_group": "Pm-3m", "cell": {"a": 3.283}, "sites": [["Sc", "1a", 0, 0, 0], ["Pd", "1b", 0.5, 0.5, 0.5]]}}, "values": {"volume_Å3_per_atom": 18.2, "density_g_per_cm3": 6.9, "formation_energy_eV_per_atom": -0.896, "band_gap_eV": 0.0, "magnetic_order": "none"}, "measured": ["Measured at an unlisted temperature: a = 3.283 Å (Transactions of the Metallurgical Society of AIME 224, 1082, 1962; COD 1523179). The relaxed volume is 2.9% larger."], "notes_on_the_results": {"notes": ["Relaxed ScPd: space group Pm-3m, 2 atoms in the primitive cell, 18.20 Å³ per atom, 6.90 g/cm³", "Neighbours: Sc has 8 Pd at 2.87 Å and 6 Sc at 3.31 Å. Pd has 8 Sc at 2.87 Å and 6 Pd at 3.31 Å.", "Formation energy: −0.896 eV per atom, from hcp Sc (space group P6_3/mmc) and fcc Pd (space group Fm-3m, ferromagnetic in PBE, unlike the real metal).", "Magnetism: no moments. No lower state came from starting with parallel spins.", "Band gap (PBE): none, so it is a metal. The density of states at the Fermi level, averaged over about 0.1 eV, is 0.67 per eV per atom."]}, "run_times": {"this_calculation": ["VASP, PBE single point, 3 runs (2 atoms, light settings): from 6 s (1,024 k-points) to 15 s (1,024 k-points, spin-polarised) on 16 vCPUs, summing to 31 s.", "The learned potential PET-OMat, finite-difference Hessian to precondition DFT's relaxation, 2 runs (2 atoms): 9 to 10 s each on 4 vCPUs (AMD EPYC).", "VASP, PBE relaxation, 2 runs (2 atoms, 2 steps): 15 s (1,372 k-points) and 28 s (3,456 k-points) on 16 vCPUs.", "VASP, PBE single point with band energies (2 atoms, 1,372 k-points, bands at 118 k-points): 13 s on 16 vCPUs (Intel Xeon).", "Together these used 24 vCPU-minutes."]}}